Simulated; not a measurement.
{"formula": "Ti2I3Cl3", "space_group": "Pm", "property": "magnetic ground state among collinear orders", "method": {"name": "r²SCAN+U+rVV10 (U = 1.4 eV on Ti)", "program": "dft", "known_error": "On oxides and halides with a U in our tests, it told rightly whether a magnet has a net moment or is an antiferromagnet in 158 of 184, missed measured ordered moments by 0.3 μB on average, and gave an order to 10 of 11 that really have none. Its competing phases and elements may have used any of our builds. Put on one zero, their energies agreed within 0.13 meV per atom in nine of ten, but about one magnetic run in fifty ended in another state."}, "notes": ["The moments are spins alone, and a site's is that within a sphere whose radius is about 0.4 of its atom's shortest bond.", "The values with spin–orbit coupling rest on a further run, with no atom moved and the spins started along c. All the others leave it out.", "In our tests on five chlorides and bromides, the gap in r²SCAN with a U was up to 1.5 eV too narrow.", "A U can give moments to a compound with one d electron that really has none, as it does the metal SrVO₃, and VO₂, whose ions really pair."], "caution": "Some of these results are doubtful; see the notes after them.", "values": {"magnetic_order": "antiferromagnetic", "kind_of_order_is_decided_in_this_method": true, "net_moment_μB_per_formula_unit": 0.0, "site_moments_μB": {"Ti": [0.78, -0.78]}, "with_spin_orbit": {"sizes_of_spin_moments_μB": {"Ti": 0.78}}, "without_it_on_the_same_k_points": {"sizes_of_spin_moments_μB": {"Ti": 0.78}}, "list_of_orders": [{"order": "the ground state's order (spins opposed in all of the Ti–Ti pairs at 3.07 Å, all at 3.17 Å, none at 6.49 Å and all at 7.03 Å)", "energy_meV_per_magnetic_atom": -87}, {"order": "spins opposed in all of the Ti–Ti pairs at 3.07 Å, all at 3.17 Å, all at 6.49 Å and all at 7.03 Å", "energy_meV_per_magnetic_atom": -86}, {"order": "spins opposed in all of the Ti–Ti pairs at 3.07 Å, all at 3.17 Å, none at 6.49 Å and none at 7.03 Å", "energy_meV_per_magnetic_atom": -86}, {"order": "spins opposed in all of the Ti–Ti pairs at 3.07 Å, none at 3.17 Å, none at 6.49 Å and all at 7.03 Å", "energy_meV_per_magnetic_atom": -35}, {"order": "parallel spins", "energy_meV_per_magnetic_atom": 0}]}, "structure": {"cell": {"a": 6.487, "b": 6.234, "c": 7.03, "beta": 116.78}, "sites": [["Ti", "2c", 0, 0.2539, 0], ["I", "1a", 0.0392, 0, 0.6892], ["I", "1a", 0.3436, 0, 0.3127], ["I", "1b", 0.6522, 0.5, 0.6827], ["Cl", "1a", 0.7221, 0, 0.0134], ["Cl", "1b", 0.2891, 0.5, -0.0004], ["Cl", "1b", 0.9685, 0.5, 0.2583]], "relaxed_in": "r²SCAN+U+rVV10 (U = 1.4 eV on Ti)", "starting_structure": "a calculated one from the Open Quantum Materials Database"}, "ground_state": {"method": "r²SCAN+U+rVV10", "program": "dft", "energy_above_hull_meV_per_atom": 36}, "notes_on_the_results": {"notes": ["By their coarse meshes of k-points, the list's energies can be several meV off.", "Spins are opposed in all of the Ti–Ti pairs at 3.07 Å and in all at 3.17 Å.", "This is the lowest state found from 34 collinear starts. The list's distances and energies, per Ti, are from rougher runs with fewer k-points, on one structure close to the final one. With the two compared states relaxed and with the full k-points, this state lies 48 meV per Ti below parallel spins. The list leaves out further states, from −31 up.", "Parallel spins gain 222 meV per Ti over the state without moments, to which they first led, when they are relaxed from the opposed order's symmetrised structure, with the net moment held at 2 μB in the primitive cell. That shifts atoms by up to 0.25 Å, and the gain includes any tilts or other moves that come with it. The comparison of the orders is with that state.", "The electrons with a U may settle in several states, and this is the lowest that a search found in this cell. A run that starts from free atoms' orbitals, with high parallel spins, ends instead in a metal. That lies 23 meV per atom above the lowest state that a search of the orbitals finds, with both on a starting guess that a learned potential had relaxed and DFT hadn't."]}}